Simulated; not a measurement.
{"molecule": "TaCl4(NC4H8)", "what": "How tetrachloro(pyrrolidino)tantalum ionises, takes up an electron and breaks into ions, in the gas", "formula": "C4H8Cl4NTa", "ligands": {"NC4H8": "pyrrolidino"}, "about": "Each species is calculated as one molecule in vacuum, in its lowest form found. Molecules are chosen to fill series, and some have never been made.", "series": ["The ions of TaCl4X, in the gas", "Ions by the loss of Cl from TaCl4X, in the gas", "Ions by the loss of X from TaCl4X, in the gas"], "method": {"program": "PySCF 2.15.1, with density fitting. Our own code converges most of its orbitals, by direct minimisation, moves the atoms, and does some of its sums in a faster order.", "structures": "Relaxed in ωB97X-D3(BJ) and def2-TZVP (def2-SVP on C and H past 12 atoms), with core potentials beyond Kr, and with diffuse s and p functions for an anion. Differences of its forces gave the harmonic vibrations. Hirshfeld's charges and spins rest on spherical, spin-restricted Hartree–Fock atoms in their ground configurations, with fractional fillings.", "search": "A neutral's shapes, conformers and spins were searched with the learned potential OrbMol-v2, and then with DFT. Each ion was relaxed in its likely spins, first in def2-SVP, from the neutral's structure, from forms that the potential proposed and, with up to 8 atoms, from stretched and bent ones. It's the lowest form that any start reached, even if its bonds changed. Other isomers weren't searched for, and may lie lower.", "energies": "Differences of single points on those structures, with all electrons and scalar relativity (X2C), in x2c-TZVPPall with diffuse s, p and d functions (on H, x2c-TZVPall with a diffuse s). Each electronic state is the lowest found in ωB97X-D3(BJ), and the other methods start from it. Open shells are unrestricted, and so is a singlet where that was found to lower it. The main method is ωB97M-V, whose VV10 term is added after convergence, and B2GP-PLYP is a double hybrid. Each species has the spin that is lowest in ωB97M-V, unless all three other functionals put another lower. PBE0, and r²SCAN more so, tend to spread a hole or an extra electron too widely, which makes such ions too stable. An anion counts only if it holds its electron, in ωB97M-V and at its own structure, since the energy of one that doesn't depends on the basis.", "shared_terms": "Every method's value includes the same spin–orbit shift, from two-component X2C with Boettger's screening, in a split-valence basis, with 30% exact and 70% non-collinear Slater exchange, whose spin part is scaled where a transition metal's spin would otherwise change. In tests that scaling itself lowered a state by up to 0.14 eV (2% of an ionisation energy), and which states had it isn't recorded. The shift can also miss much of a degenerate level's lowering, which matters most in small radicals of heavy metals. Adiabatic values and thresholds are for 0 K, with the same unscaled zero-point energies. Vertical ones have none. An affinity is positive where the anion lies below the neutral.", "neutrals_whose_search_was_refined_in_PBE0-D3(BJ)_in_dft": ["TaCl4(NC4H8)", "TaCl4", "NC4H8"]}, "checks_against_measurements": ["On 24 measured vertical ionisation energies of transition metals' compounds (d⁰ and d¹⁰ halides and oxides, metallocenes and two carbonyls), ωB97M-V is off by a mean of 0.22 eV (2.3%), which passes the limit of 5% that was set beforehand, as do its trends. It had no case like this one, so this counts as unchecked.", "On 23 measured adiabatic ionisation energies of transition metals' compounds (small oxides, carbonyls, Cp compounds and three monofluorides), ωB97M-V is off by a mean of 0.22 eV (2.9%), which passes the limit of 5% that was set beforehand, as do its trends. It had no case like this one, so this counts as unchecked.", "On 36 measured adiabatic electron affinities of transition metals' compounds (mostly oxides and carbonyls, with only two halides), ωB97M-V is off by a mean of 0.20 eV (9.8%), which passes the limit of 12% that was set beforehand, as do its trends. It had no case like this one, so this counts as unchecked.", "On 14 measured vertical detachment energies (two thirds of them of metal halides' closed-shell anions), ωB97M-V is off by a mean of 0.13 eV (2.7%), but that is too few to judge. It gave no value for 1 more. Its mean signed error is -2.0%, and its largest is 0.22 eV. Its differences between related molecules are 17% off, and 5 of the 5 that are clearly not zero have the right sign. The other methods' mean errors are PBE0-D3(BJ) 11.1% on 14, r²SCAN-D4 15.0% on 14, B2GP-PLYP-D3(BJ) 5.4% on 14, CCSD(T) 1.2% on 14.", "On 16 measured thresholds of dissociative ionisation (of halomethanes, three hydrides and three carbonyls), ωB97M-V is off by a mean of 0.25 eV (2.1%), which passes the limit of 3% that was set beforehand, as do its trends. It had no case like this one, so this counts as unchecked.", "Vertical affinities and the other thresholds have no check of their own."], "check_of_the_search": "120 of these molecules, of up to 25 atoms, were drawn at random and calculated again from other starts, with twice the search. Of 63 main-group ones, 59 kept their ionisation energies and adiabatic affinity within 0.05 eV (about 0.5% of an ionisation energy), and in 1 a value changed by over 0.2 eV or only one search found the ion. Of 57 with a transition metal, 54 kept their ionisation energies and adiabatic affinity within 0.05 eV (about 0.5% of an ionisation energy), and in none a value changed by over 0.2 eV or only one search found the ion.", "check_in_a_second_code": "Psi4 1.11 repeated ωB97M-V's single points for 56 small molecules drawn at random, from its own first guess and with no search for the electronic state. Of 99 adiabatic ionisation energies and affinities, 88 agree within 0.02 eV (about 0.2% of an ionisation energy, or 1% of an affinity), and 9 differ by over 0.1 eV. In 8 of those Psi4's total energies are the higher, as they would be if it stopped in a higher state. The median difference is 0.3 meV. ", "doubts": ["Some of these results are doubtful; see the notes after them."], "ionisation": {"vertical_ionisation_energy": {"eV": {"ωB97M-V": 9.48, "PBE0-D3(BJ)": 9.25, "r²SCAN-D4": 9.08, "B2GP-PLYP-D3(BJ)": 9.52}, "agreement": "They agree on its sign, and span 0.44 eV (5% of ωB97M-V's).", "of_which_eV": {"spin–orbit": 0.0}}, "adiabatic_ionisation_energy": {"eV": {"ωB97M-V": 8.35, "PBE0-D3(BJ)": 8.21, "r²SCAN-D4": 8.11, "B2GP-PLYP-D3(BJ)": 8.4}, "agreement": "They agree on its sign, and span 0.29 eV (3% of ωB97M-V's).", "of_which_eV": {"zero-point": -0.04, "spin–orbit": 0.02}}, "the_ion's_relaxation_from_the_neutral's_structure_in_ωB97M-V_eV": -1.12, "the_orbital_that_is_emptied_in_ωB97M-V": {"percent_on": {"N 2p": 55, "Cl 3p": 16, "H 1s": 14, "Ta 5d": 9, "C 2p": 6}, "rms_radius_Å": 1.9, "without_that_electron_it_is_a": "doublet"}}, "attachment": {"vertical_electron_affinity": {"eV": {"ωB97M-V": 1.77, "PBE0-D3(BJ)": 1.58, "r²SCAN-D4": 1.46, "B2GP-PLYP-D3(BJ)": 1.48}, "agreement": "They agree on its sign, and span 0.31 eV (18% of ωB97M-V's).", "of_which_eV": {"spin–orbit": 0.12}}, "adiabatic_electron_affinity": {"eV": {"ωB97M-V": 2.08, "PBE0-D3(BJ)": 1.86, "r²SCAN-D4": 1.74, "B2GP-PLYP-D3(BJ)": 1.8}, "agreement": "They agree on its sign, and span 0.34 eV (16% of ωB97M-V's).", "of_which_eV": {"zero-point": 0.04, "spin–orbit": 0.05}}, "anion's_vertical_detachment_energy": {"eV": {"ωB97M-V": 2.43, "PBE0-D3(BJ)": 2.22, "r²SCAN-D4": 2.06, "B2GP-PLYP-D3(BJ)": 2.11}, "agreement": "They agree on its sign, and span 0.37 eV (15% of ωB97M-V's).", "of_which_eV": {"spin–orbit": 0.07}}, "the_ion's_relaxation_from_the_neutral's_structure_in_ωB97M-V_eV": -0.34, "the_extra_electron's_orbital_in_the_relaxed_anion_in_ωB97M-V": {"percent_on": {"Ta 5d": 74, "Cl 3p": 17, "beyond the free atoms' filled and partly filled shells": 6}, "rms_radius_Å": 1.7, "without_that_electron_it_is_a": "singlet"}}, "breaking": {"a_threshold_is": "The least energy that an electron has to bring, for two parts at rest in their lowest forms. An ion can appear later than that, since no barrier or rate of breaking is calculated, and attachment happens only at the molecule's resonances, which aren't calculated either. A negative threshold means that the step gives out energy. To break a bond into neutrals or an ion pair, an electron usually has to excite the molecule first, which can take several eV more than the energy given. Only the breaks that are listed were calculated, and another, such as one within a ligand or the loss of H2 or HX, may need less.", "breaks": [{"parts": [{"species": "TaCl3(NC4H8)", "name": "trichloro(pyrrolidino)tantalum", "spins": {"TaCl3(NC4H8)": "doublet", "TaCl3(NC4H8)⁺": "singlet", "TaCl3(NC4H8)⁻": "triplet"}, "in_ωB97M-V_eV": {"adiabatic ionisation energy": 6.33, "adiabatic electron affinity": 1.11}}, {"species": "Cl", "name": "chlorine atom", "spins": {"Cl": "doublet", "Cl⁺": "triplet", "Cl⁻": "singlet"}, "in_ωB97M-V_eV": {"adiabatic ionisation energy": 12.99, "adiabatic electron affinity": 3.59}}], "thresholds": [{"bond dissociation energy at 0 K": "TaCl4(NC4H8) → TaCl3(NC4H8) + Cl", "eV": {"ωB97M-V": 3.84, "PBE0-D3(BJ)": 3.89, "r²SCAN-D4": 4.04, "B2GP-PLYP-D3(BJ)": 4.03}, "agreement": "They agree on its sign, and span 0.20 eV (5% of ωB97M-V's).", "of_which_eV": {"zero-point": -0.06, "spin–orbit": -0.06}}, {"dissociative ionisation": "e⁻ + TaCl4(NC4H8) → TaCl3(NC4H8)⁺ + Cl + 2 e⁻", "eV": {"ωB97M-V": 10.17, "PBE0-D3(BJ)": 10.11, "r²SCAN-D4": 10.14, "B2GP-PLYP-D3(BJ)": 10.12}, "agreement": "They agree on its sign, and span 0.06 eV (1% of ωB97M-V's).", "of_which_eV": {"zero-point": -0.04, "spin–orbit": -0.05}, "dissociation_energy_of_TaCl4(NC4H8)⁺_into_these_in_ωB97M-V_eV": 1.82}, {"dissociative ionisation": "e⁻ + TaCl4(NC4H8) → TaCl3(NC4H8) + Cl⁺ + 2 e⁻", "eV": {"ωB97M-V": 16.82, "PBE0-D3(BJ)": 16.87, "r²SCAN-D4": 17.07, "B2GP-PLYP-D3(BJ)": 16.92}, "agreement": "They agree on its sign, and span 0.25 eV (1% of ωB97M-V's).", "of_which_eV": {"zero-point": -0.06, "spin–orbit": -0.04}, "dissociation_energy_of_TaCl4(NC4H8)⁺_into_these_in_ωB97M-V_eV": 8.48}, {"dissociative attachment": "e⁻ + TaCl4(NC4H8) → TaCl3(NC4H8)⁻ + Cl", "eV": {"ωB97M-V": 2.73, "PBE0-D3(BJ)": 2.93, "r²SCAN-D4": 3.11, "B2GP-PLYP-D3(BJ)": 3.13}, "agreement": "They agree on its sign, and span 0.40 eV (15% of ωB97M-V's).", "of_which_eV": {"zero-point": -0.1, "spin–orbit": -0.07}, "dissociation_energy_of_TaCl4(NC4H8)⁻_into_these_in_ωB97M-V_eV": 4.81}, {"dissociative attachment": "e⁻ + TaCl4(NC4H8) → TaCl3(NC4H8) + Cl⁻", "eV": {"ωB97M-V": 0.25, "PBE0-D3(BJ)": 0.37, "r²SCAN-D4": 0.47, "B2GP-PLYP-D3(BJ)": 0.52}, "agreement": "They agree on its sign, and span 0.27 eV (108% of ωB97M-V's).", "of_which_eV": {"zero-point": -0.06, "spin–orbit": -0.02}, "dissociation_energy_of_TaCl4(NC4H8)⁻_into_these_in_ωB97M-V_eV": 2.34}, {"ion pair": "e⁻ + TaCl4(NC4H8) → TaCl3(NC4H8)⁺ + Cl⁻ + e⁻", "eV": {"ωB97M-V": 6.58, "PBE0-D3(BJ)": 6.59, "r²SCAN-D4": 6.57, "B2GP-PLYP-D3(BJ)": 6.61}, "agreement": "They agree on its sign, and span 0.04 eV (1% of ωB97M-V's).", "of_which_eV": {"zero-point": -0.04, "spin–orbit": -0.01}}]}, {"parts": [{"species": "TaCl4", "name": "tantalum tetrachloride", "spins": {"TaCl4": "doublet", "TaCl4⁺": "singlet", "TaCl4⁻": "triplet"}, "in_ωB97M-V_eV": {"adiabatic ionisation energy": 7.26, "adiabatic electron affinity": 1.92}}, {"species": "NC4H8", "name": "the neutral radical of the pyrrolidino ligand", "spins": {"NC4H8": "doublet", "NC4H8⁺": "singlet", "NC4H8⁻": "singlet"}, "in_ωB97M-V_eV": {"adiabatic ionisation energy, to NC4H8⁺ (rearranged)": 5.19, "adiabatic electron affinity": 0.5}, "notes": ["NC4H8⁺ has 1 stretched or broken C–H bond (2.02 Å) and 1 new N–H contact at a bonding distance (1.02 Å).", "In the search's def2-SVP, the lowest form with the neutral's bonds is a singlet 3.5 eV higher, which may not be a minimum."]}], "thresholds": [{"bond dissociation energy at 0 K": "TaCl4(NC4H8) → TaCl4 + NC4H8", "eV": {"ωB97M-V": 3.24, "PBE0-D3(BJ)": 3.25, "r²SCAN-D4": 3.23, "B2GP-PLYP-D3(BJ)": 3.61}, "agreement": "They agree on its sign, and span 0.38 eV (12% of ωB97M-V's).", "of_which_eV": {"zero-point": -0.13, "spin–orbit": 0.01}}, {"dissociative ionisation": "e⁻ + TaCl4(NC4H8) → TaCl4⁺ + NC4H8 + 2 e⁻", "eV": {"ωB97M-V": 10.5, "PBE0-D3(BJ)": 10.38, "r²SCAN-D4": 10.25, "B2GP-PLYP-D3(BJ)": 10.63}, "agreement": "They agree on its sign, and span 0.38 eV (4% of ωB97M-V's).", "of_which_eV": {"zero-point": -0.11, "spin–orbit": 0.02}, "dissociation_energy_of_TaCl4(NC4H8)⁺_into_these_in_ωB97M-V_eV": 2.15}, {"dissociative ionisation": "e⁻ + TaCl4(NC4H8) → TaCl4 + NC4H8⁺ (rearranged) + 2 e⁻", "eV": {"ωB97M-V": 8.44, "PBE0-D3(BJ)": 8.55, "r²SCAN-D4": 8.63, "B2GP-PLYP-D3(BJ)": 8.79}, "agreement": "They agree on its sign, and span 0.35 eV (4% of ωB97M-V's).", "of_which_eV": {"zero-point": -0.02, "spin–orbit": 0.01}, "dissociation_energy_of_TaCl4(NC4H8)⁺_into_these_in_ωB97M-V_eV": 0.09}, {"dissociative attachment": "e⁻ + TaCl4(NC4H8) → TaCl4⁻ + NC4H8", "eV": {"ωB97M-V": 1.32, "PBE0-D3(BJ)": 1.46, "r²SCAN-D4": 1.53, "B2GP-PLYP-D3(BJ)": 1.86}, "agreement": "They agree on its sign, and span 0.54 eV (41% of ωB97M-V's).", "of_which_eV": {"zero-point": -0.16, "spin–orbit": -0.02}, "dissociation_energy_of_TaCl4(NC4H8)⁻_into_these_in_ωB97M-V_eV": 3.41}, {"dissociative attachment": "e⁻ + TaCl4(NC4H8) → TaCl4 + NC4H8⁻", "eV": {"ωB97M-V": 2.75, "PBE0-D3(BJ)": 2.83, "r²SCAN-D4": 2.78, "B2GP-PLYP-D3(BJ)": 3.07}, "agreement": "They agree on its sign, and span 0.32 eV (12% of ωB97M-V's).", "of_which_eV": {"zero-point": -0.2, "spin–orbit": 0.01}, "dissociation_energy_of_TaCl4(NC4H8)⁻_into_these_in_ωB97M-V_eV": 4.83}, {"ion pair": "e⁻ + TaCl4(NC4H8) → TaCl4⁻ + NC4H8⁺ (rearranged) + e⁻", "eV": {"ωB97M-V": 6.51, "PBE0-D3(BJ)": 6.76, "r²SCAN-D4": 6.93, "B2GP-PLYP-D3(BJ)": 7.04}, "agreement": "They agree on its sign, and span 0.53 eV (8% of ωB97M-V's).", "of_which_eV": {"zero-point": -0.05, "spin–orbit": -0.02}}]}], "notes": ["In ωB97M-V the lowest dissociative ionisation here is e⁻ + TaCl4(NC4H8) → TaCl4 + NC4H8⁺ (rearranged) + 2 e⁻, at 8.44 eV. It's the lowest in the other methods too.", "Of the thresholds given, the lowest whose ion keeps its own bonds is e⁻ + TaCl4(NC4H8) → TaCl3(NC4H8)⁺ + Cl + 2 e⁻, at 10.17 eV.", "In ωB97M-V the lowest dissociative attachment here is e⁻ + TaCl4(NC4H8) → TaCl3(NC4H8) + Cl⁻, at 0.25 eV. It's the lowest in the other methods too."]}, "structures": [{"species": "TaCl4(NC4H8)", "spin": "singlet", "in_ωB97X-D3(BJ)": {"parts": [{"part": "Ta", "count": 1, "Hirshfeld_charge_e": 0.63}, {"part": "Cl", "count": 2, "distances_Å": {"Ta–Cl": 2.336}, "Hirshfeld_charge_e": -0.19}, {"part": "Cl", "count": 2, "distances_Å": {"Ta–Cl": 2.309}, "Hirshfeld_charge_e": -0.17}, {"part": "NC4H8", "count": 1, "distances_Å": {"Ta–N": 1.897}, "Hirshfeld_charge_e": 0.09}], "angles_degrees": {"Cl–Ta–Cl": [88, 89, 138, 172], "Cl–Ta–N": [94, 111]}, "zero_point_energy_eV": 3.426, "atoms_Å": "Ta 0.000 0.000 0.000; Cl 1.932 1.104 -0.712; Cl -0.760 -0.021 -2.181; Cl -2.090 -0.828 0.637; Cl -0.041 1.430 1.814; C 2.373 -3.163 1.463; C 1.614 -3.878 0.343; C 0.400 -2.973 0.129; N 0.912 -1.611 0.416; C 2.239 -1.691 1.073; H 3.424 -3.472 1.549; H 1.883 -3.346 2.433; H 2.228 -3.913 -0.572; H 1.321 -4.907 0.597; H -0.411 -3.200 0.841; H -0.018 -3.025 -0.887; H 2.292 -1.000 1.927; H 3.010 -1.388 0.344"}}, {"species": "TaCl4(NC4H8)⁺", "spin": "doublet", "⟨S²⟩_in_ωB97M-V": 0.76, "starts_relaxed": {"by the learned potential": 22, "by DFT": 3}, "in_ωB97X-D3(BJ)": {"parts": [{"part": "Ta", "count": 1, "Hirshfeld_charge_e": 0.68, "Hirshfeld_spin": 0.02}, {"part": "Cl", "count": 3, "distances_Å": {"Ta–Cl": 2.241}, "Hirshfeld_charge_e": -0.01, "Hirshfeld_spin": 0.01}, {"part": "Cl", "count": 1, "distances_Å": {"Ta–Cl": 2.254}, "Hirshfeld_charge_e": -0.03, "Hirshfeld_spin": 0.04}, {"part": "NC4H8", "count": 1, "distances_Å": {"Ta–N": 2.24}, "Hirshfeld_charge_e": 0.39, "Hirshfeld_spin": 0.93}], "angles_degrees": {"Cl–Ta–Cl": [95, 97, 117, 119, 121], "Cl–Ta–N": [80, 85, 86, 175]}, "zero_point_energy_eV": 3.389, "atoms_Å": "Ta 0.000 0.000 0.000; Cl 1.167 1.858 -0.455; Cl -0.542 -1.312 -1.728; Cl -1.999 0.997 0.224; Cl 0.022 -0.891 2.070; C 4.069 -1.662 0.942; C 3.772 -2.607 -0.223; C 2.279 -2.378 -0.466; N 1.996 -1.014 -0.038; C 3.173 -0.466 0.622; H 5.127 -1.377 1.021; H 3.766 -2.110 1.902; H 4.346 -2.319 -1.118; H 3.998 -3.660 -0.005; H 1.647 -3.038 0.162; H 1.934 -2.519 -1.502; H 2.881 0.162 1.477; H 3.647 0.211 -0.119"}}, {"species": "TaCl4(NC4H8)⁻", "spin": "doublet", "⟨S²⟩_in_ωB97M-V": 0.75, "starts_relaxed": {"by the learned potential": 22, "by DFT": 3}, "in_ωB97X-D3(BJ)": {"parts": [{"part": "Ta", "count": 1, "Hirshfeld_charge_e": 0.46, "Hirshfeld_spin": 0.79}, {"part": "Cl", "count": 2, "distances_Å": {"Ta–Cl": 2.43}, "Hirshfeld_charge_e": -0.33, "Hirshfeld_spin": 0.06}, {"part": "Cl", "count": 2, "distances_Å": {"Ta–Cl": 2.369}, "Hirshfeld_charge_e": -0.28, "Hirshfeld_spin": 0.01}, {"part": "NC4H8", "count": 1, "distances_Å": {"Ta–N": 1.959}, "Hirshfeld_charge_e": -0.23, "Hirshfeld_spin": 0.06}], "angles_degrees": {"Cl–Ta–Cl": [89, 90, 139, 175], "Cl–Ta–N": [92, 110]}, "zero_point_energy_eV": 3.385, "atoms_Å": "Ta 0.000 0.000 0.000; Cl -2.070 -1.164 -0.513; Cl -1.013 0.822 1.977; Cl 1.972 1.340 0.473; Cl 0.216 0.588 -2.284; C 2.415 -3.277 1.371; C 1.692 -3.941 0.199; C 0.477 -3.029 0.011; N 0.949 -1.674 0.368; C 2.258 -1.790 1.046; H 3.469 -3.581 1.475; H 1.897 -3.520 2.316; H 2.332 -3.914 -0.701; H 1.412 -4.991 0.384; H -0.347 -3.336 0.680; H 0.079 -3.048 -1.013; H 2.294 -1.150 1.939; H 3.067 -1.449 0.376"}}], "notes_on_the_results": {"doubts": ["The methods disagree on the spin of TaCl3(NC4H8)⁻: the singlet is lower in B2GP-PLYP-D3(BJ), by up to 0.02 eV. The relaxed TaCl3(NC4H8)⁻ is taken as the triplet in every method.", "The singlet of TaCl4⁻ lies too close to its triplet to be sure of its spin.", "In r²SCAN-D4, TaCl4(NC4H8)⁻ at the neutral's structure slid away from the electronic state that it started in."]}, "run_times": ["ωB97X-D3(BJ) relaxations of a neutral species, with its vibrations, and its single points in four functionals and with spin–orbit coupling, and its ions at that structure, its Hartree–Fock orbitals and its dipole in small fields, in PySCF, 2 runs (17 to 18 atoms): 1,346 to 1,844 s each on 16 vCPUs (AMD EPYC, Intel Xeon).", "search over the ions' shapes, conformers and spins, with the learned potential OrbMol-v2, 4 runs (5 to 18 atoms): 27 to 112 s each on 4 vCPUs (AMD EPYC).", "ωB97X-D3(BJ) relaxations of a cation, with its vibrations, and its single points in four functionals and with spin–orbit coupling, in PySCF, 2 runs (17 to 18 atoms): 826 to 2,032 s each on 16 vCPUs (AMD EPYC).", "ωB97X-D3(BJ) relaxations of an anion, with its vibrations, and its single points in four functionals and with spin–orbit coupling, in PySCF, 2 runs (17 to 18 atoms): 1,882 to 3,071 s each on 16 vCPUs (AMD EPYC, Intel Xeon).", "search over shapes, conformers and spins, with the learned potential OrbMol-v2 (17 atoms): 28 s on 4 vCPUs (AMD EPYC).", "ωB97X-D3(BJ) relaxations of a neutral species, with its vibrations, and its single points in four functionals and with spin–orbit coupling, and its ions at that structure, its Hartree–Fock orbitals and its dipole in small fields, in PySCF, 2 runs (1 to 13 atoms): 20 to 532 s each on 4 vCPUs (AMD EPYC).", "ωB97X-D3(BJ) relaxations of a cation, with its vibrations, and its single points in four functionals and with spin–orbit coupling, in PySCF, 2 runs (1 to 13 atoms): 14 to 335 s each on 4 vCPUs (AMD EPYC).", "ωB97X-D3(BJ) relaxations of an anion, with its vibrations, and its single points in four functionals and with spin–orbit coupling, in PySCF, 2 runs (1 to 13 atoms): 13 to 395 s each on 4 vCPUs (AMD EPYC).", "ωB97X-D3(BJ) relaxations of a neutral species, with its vibrations, and its single points in four functionals and with spin–orbit coupling, and its ions at that structure, its Hartree–Fock orbitals and its dipole in small fields, in PySCF (5 atoms): 790 s on 8 vCPUs (AMD EPYC).", "ωB97X-D3(BJ) relaxations of a cation, with its vibrations, and its single points in four functionals and with spin–orbit coupling, in PySCF (5 atoms): 286 s on 8 vCPUs (AMD EPYC).", "ωB97X-D3(BJ) relaxations of an anion, with its vibrations, and its single points in four functionals and with spin–orbit coupling, in PySCF (5 atoms): 1,325 s on 8 vCPUs (AMD EPYC)."]}